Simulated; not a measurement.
{"formula": "Ta2MnCoIr2Zn2", "space_group": "P-4m2", "property": "optical response and colour of a metal", "method": {"name": "r²SCAN", "program": "dft", "known_error": "In our tests on 21 metals, its reflectance near 633 nm missed the measured one by 4 percentage points in the median, but by 19 to 28 in copper, TiN and AuAl₂, and in an earlier test by 38 in VN."}, "notes": ["The spectrum is that of independent particles, without local fields or spin–orbit coupling. The free electrons' damping isn't calculated, but taken as 0.1 eV. The transitions between bands are smeared by 0.1 eV, and their lifetimes, which would smooth peaks and dips, are left out.", "A reflectance is a flat surface's at normal incidence, and the colour is that of its mirror reflection in daylight. They and ε are means over polarisations. The film is free-standing and has that mean ε, and the sunlight is AM1.5G. The sphere is far smaller than the wavelength, and a value for a range is a mean over photon energy. The dip is the lowest clear local minimum from 390 to 750 nm, and its place is only rough.", "These are the figures of the magnetic order that is given, and can change much with that order. The plasma energy and colour can be far off if the moments are false.", "The lowest plasmon is taken as the first energy at which ε₁ rises through zero with an ε₂ under 2, or under 5 if that zero is sharp. The strongest peak of energy loss can lie far higher. Over 8 eV ε₁ often grazes zero, so the plasmon can be many eV wide, and another zero could have counted. Its energy hasn't been tested against measurement.", "The remaining notes are on the crystal's structure and ground state.", "r²SCAN puts the magnetic metals Cr, Fe and Co too low in energy beside many of their compounds, so one that has been made can seem unstable, most of all where that element is among its competing phases.", "r²SCAN can give a metal moments that are too large, or that the real one lacks, and can choose the wrong order."], "values": {"unscreened_plasma_energy_of_free_electrons_eV": 2.82, "polarisation_of_plasmon_and_onset": "none, as they are those of the mean ε", "lowest_plasmon_eV": 16.15, "interband_onset_eV": null, "reflectance_percent": {"450 nm": 49, "550 nm": 48, "633 nm": 47, "650 nm": 47}, "permittivity_at_633_nm": {"ε1": 12, "ε2": 18}, "dip_in_reflectance": {"wavelength_nm": 620, "reflectance_percent": 47}, "interband_ε2": {"0.5 eV": 32, "0.75 eV": 37, "1 eV": 28, "1.25 eV": 18, "1.5 eV": 20, "2 eV": 18, "3 eV": 21, "5 eV": 12}, "colour_CIELAB": {"L*": 75, "a*": 0, "b*": -1, "C*": 1}, "sunlight_absorbed_by_an_opaque_piece_percent": 49, "daylight_through_a_10_nm_film_percent": 22, "width_of_hyperbolic_range_eV": 0.0, "absorption_of_a_small_sphere_in_water_um2_per_um3": {"400 to 700 nm": 8.6, "700 to 1350 nm": 4.6}, "mean_interband_ε2_from_800_to_2500_nm": 27}, "structure": {"cell": {"a": 4.326, "c": 6.177}, "sites": [["Ta", "2g", 0, 0.5, 0.2577], ["Mn", "1a", 0, 0, 0], ["Co", "1c", 0.5, 0.5, 0.5], ["Ir", "1b", 0.5, 0.5, 0], ["Ir", "1d", 0, 0, 0.5], ["Zn", "2g", 0, 0.5, 0.7458]], "relaxed_in": "r²SCAN", "starting_structure": "a calculated one from the Open Quantum Materials Database"}, "ground_state": {"method": "r²SCAN", "program": "dft", "energy_above_hull_meV_per_atom": 27, "magnetic_order": "ferrimagnetic"}, "notes_on_the_results": {"notes": ["The free electrons' plasma energy is 2.82 eV (2.8 across c and 2.9 along c). The mean ε₁ first rises through zero at 0.43 eV, but with an ε₂ of 41 that is too damped to count as a plasmon. The lowest zero that is sharp, or has little loss, is the plasmon at 16.15 eV.", "Up to 8 eV, the mean ε₂ of the transitions between bands has a local peak of 24 at 3.4 eV. It is already over 1 at 0.3 eV, the lowest energy that is looked at, so no onset is given. A clear window, in which it stays under 1 just above the plasmon, is looked for only where the plasmon lies under 5 eV.", "At 633 nm, depending on the polarisation, it reflects 49% across c and 44% along c, a contrast of 5 points.", "The absorption of a small sphere of it in water has no strong, clear peak between 0.5 and 5 eV, but rises to 46 μm² per μm³ by 5 eV. The sphere's plasmon needs ε₁ near −3.5 and a small ε₂."]}, "run_times": {"this_property": ["r²SCAN single point with independent-particle optics (8 atoms, 768 k-points, 384-point k-mesh for the optics, 126 bands, k·p interpolation between the k-points, spin-polarised): 2.5 min on 4 vCPUs (AMD EPYC)."]}}